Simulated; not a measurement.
{"formula": "Mg2Fe3Sn", "space_group": "R-3m", "property": "plasma frequency and Fermi velocity", "method": {"name": "r²SCAN", "program": "The DFT code and BoltzTraP2 26.3.1", "known_error": "In our tests on 28 metals, its plasma frequencies missed the measured ones by 13% in the median and were mostly too high, most of all in the magnets Fe and FeSn, at 1.7 and 2.6 times the measured."}, "notes": ["BoltzTraP2 interpolated the bands from 826 irreducible k-points. The sums over the Fermi surface are at 300 K, without spin–orbit coupling. The plasma frequency is Drude's, unscreened. All electrons are taken to have one mean free path λ, which isn't calculated. Correlations that make electrons heavier are left out.", "These are the figures of the magnetic order that is given, and can change much with that order.", "The remaining notes are on the crystal's structure and ground state.", "r²SCAN puts the magnetic metals Cr, Fe and Co too low in energy beside many of their compounds, so one that has been made can seem unstable, most of all where that element is among its competing phases.", "r²SCAN can give a metal moments that are too large, or that the real one lacks, and can choose the wrong order."], "structure": {"cell": {"a": 5.153, "c": 12.914}, "sites": [["Mg", "6c", 0, 0, 0.381], ["Fe", "9d", 0.5, 0, 0.5], ["Sn", "3a", 0, 0, 0]], "relaxed_in": "r²SCAN", "starting_structure": "a guess, made by putting other elements into a structure that a learned potential had relaxed, and scaling its cell"}, "values": {"plasma_frequency_eV": 2.01, "rms_fermi_velocity_1e5_m_per_s": 1.99, "resistivity_times_mean_free_path_1e-16_ohm_m2": 26.6, "lowest_plasma_frequency_eV": 1.94, "highest_plasma_frequency_eV": 2.04, "resistivity_times_mean_free_path_along_best_axis_1e-16_ohm_m2": 24.8, "resistivity_times_mean_free_path_along_worst_axis_1e-16_ohm_m2": 30.8}, "ground_state": {"method": "r²SCAN", "program": "dft", "energy_above_hull_meV_per_atom": 230, "magnetic_order": "antiferromagnetic"}, "notes_on_the_results": {"notes": ["The plasma frequency is 2.04 eV in the ab plane and 1.94 along c, with a root mean square of 2.01. On their own k-mesh, these sums have 0.64 states per eV and atom at the Fermi level.", "The resistivity times λ is 24.8 × 10⁻¹⁶ Ω m² in the ab plane and 30.8 along c, with a harmonic mean of 26.6."]}, "run_times": {"this_property": ["r²SCAN single point with band energies, 8 runs (12 atoms, 500 k-points, spin-polarised): from 15 s (bands at 48 k-points) to 51 s (bands at 320 k-points) on 16 vCPUs (AMD EPYC), summing to 4.3 min.", "BoltzTraP2, band interpolation and Boltzmann transport, 4 runs (12 atoms, 12 bands): from 5 s (48 irreducible k-points) to 12 s (826 irreducible k-points) on 4 vCPUs (AMD EPYC), summing to 29 s.", "Together these used 70 vCPU-minutes."]}}